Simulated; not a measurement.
{"series": "Asymmetric high-angle grain boundaries in Al3Ti (D022)", "what_changes": "the misorientation and the plane, drawn at random from those that fit a small cell, and not from a real film's", "about": "These values are gathered from the members' own records, and the series may have further members that aren't given here. A pair of members is compared in the methods that have both. The methods disagree on it if two put it in opposite orders, each by more than any stated margin, and it's otherwise too close to tell if one is within that margin. Signs are counted likewise. A percentage is null where the mean size is within the margin. Agreement between methods doesn't show that they're right.", "quantities": [{"quantity": "the specific resistance at 300 K, in fΩ m²", "methods_and_checks": ["Plane-wave DFT, of one flat boundary in a small repeat, which r²SCAN relaxed from learned potentials' proposals. A resistance is from the Landauer transmission, and leaves out the perfect crystals' ballistic one. We found no usable measurement of the resistance of a boundary or fault in such a compound. On elemental metals' clean boundaries this method missed its lab check, as in earlier studies, since real polycrystals resisted up to several times as much. These energies haven't been compared with measurements."], "members": [{"member": "asymmetric 35° boundary (4 -7 7)/(-8 -3 3)", "note": "In r²SCAN another form, within 0.01 J/m² of this one, resists 6% more. Moments lower the cell by 0.09 eV in r²SCAN (with up to 0.5 μB). Not every method gains by them, so they may be a functional's error. The energy takes that state, unrelaxed, but the structure and the resistance are those of the higher state without spin.", "r²SCAN": 2.39, "PBEsol": 2.38, "LAK": 2.38}, {"member": "asymmetric 64° boundary (-2 1 -15)/(6 -3 5)", "note": "In r²SCAN another form, within 0.03 J/m² of this one, resists 8% less.", "r²SCAN": 2.88, "PBEsol": 2.87, "LAK": 2.85}, {"member": "asymmetric 65° boundary (5 -2 11)/(-6 -1 9)", "note": "Moments lower the cell by 0.01 eV in r²SCAN (with up to 0.3 μB). Not every method gains by them, so they may be a functional's error. The energy takes that state, unrelaxed, but the structure and the resistance are those of the higher state without spin.", "r²SCAN": 1.94, "PBEsol": 1.95, "LAK": 1.92}, {"member": "asymmetric 68° boundary (6 1 -13)/(-6 5 -7)", "r²SCAN": 2.4, "PBEsol": 2.39, "LAK": 2.37}, {"member": "asymmetric 71° boundary (1 0 1)/(-4 3 -5)", "r²SCAN": 2.72, "PBEsol": 2.7, "LAK": 2.7}, {"member": "asymmetric 73° boundary (-1 0 4)/(2 0 1)", "note": "In r²SCAN another form, within 0.01 J/m² of this one, resists 5% more.", "r²SCAN": 2.13, "PBEsol": 2.11, "LAK": 2.14}, {"member": "asymmetric 83° boundary (0 1 -3)/(-5 6 7)", "note": "In r²SCAN another form, within 0.01 J/m² of this one, resists 8% less.", "r²SCAN": 2.46, "PBEsol": 2.45, "LAK": 2.45}, {"member": "asymmetric 90° boundary (0 0 -1)/(2 -1 0)", "r²SCAN": 3.06, "PBEsol": 2.99, "LAK": 3.04}], "agreement": {"margin": 0.09, "all methods": {"on_each_member's_sign": {"agree": 8, "disagree": 0}, "on_each_pair's_order": {"agree": 25, "disagree": 0, "too_close_to_tell": 3}}, "PBEsol against r²SCAN": {"on_each_member's_sign": {"agree": 8, "disagree": 0}, "on_each_pair's_order": {"agree": 25, "disagree": 0, "too_close_to_tell": 3}, "mean_difference": -0.0175, "mean_absolute_difference_as_percent_of_the_mean_size": 0.8, "mean_absolute_difference_in_changes_between_members_as_percent_of_their_mean_size": 5.1}, "LAK against r²SCAN": {"on_each_member's_sign": {"agree": 8, "disagree": 0}, "on_each_pair's_order": {"agree": 25, "disagree": 0, "too_close_to_tell": 3}, "mean_difference": -0.0162, "mean_absolute_difference_as_percent_of_the_mean_size": 0.8, "mean_absolute_difference_in_changes_between_members_as_percent_of_their_mean_size": 3.2}}}, {"quantity": "the energy, in J/m²", "methods_and_checks": ["Plane-wave DFT, of one flat boundary in a small repeat, which r²SCAN relaxed from learned potentials' proposals. A resistance is from the Landauer transmission, and leaves out the perfect crystals' ballistic one. We found no usable measurement of the resistance of a boundary or fault in such a compound. On elemental metals' clean boundaries this method missed its lab check, as in earlier studies, since real polycrystals resisted up to several times as much. These energies haven't been compared with measurements."], "members": [{"member": "asymmetric 35° boundary (4 -7 7)/(-8 -3 3)", "note": "In r²SCAN another form, within 0.01 J/m² of this one, resists 6% more. Moments lower the cell by 0.09 eV in r²SCAN (with up to 0.5 μB). Not every method gains by them, so they may be a functional's error. The energy takes that state, unrelaxed, but the structure and the resistance are those of the higher state without spin.", "r²SCAN": 1.51, "PBEsol": 1.44, "RPBE": 1.3}, {"member": "asymmetric 64° boundary (-2 1 -15)/(6 -3 5)", "note": "In r²SCAN another form, within 0.03 J/m² of this one, resists 8% less.", "r²SCAN": 1.24, "PBEsol": 1.17, "RPBE": 1.07}, {"member": "asymmetric 65° boundary (5 -2 11)/(-6 -1 9)", "note": "Moments lower the cell by 0.01 eV in r²SCAN (with up to 0.3 μB). Not every method gains by them, so they may be a functional's error. The energy takes that state, unrelaxed, but the structure and the resistance are those of the higher state without spin.", "r²SCAN": 1.28, "PBEsol": 1.2, "RPBE": 1.09}, {"member": "asymmetric 68° boundary (6 1 -13)/(-6 5 -7)", "r²SCAN": 1.43, "PBEsol": 1.37, "RPBE": 1.24}, {"member": "asymmetric 71° boundary (1 0 1)/(-4 3 -5)", "r²SCAN": 1.43, "PBEsol": 1.38, "RPBE": 1.24}, {"member": "asymmetric 73° boundary (-1 0 4)/(2 0 1)", "note": "In r²SCAN another form, within 0.01 J/m² of this one, resists 5% more.", "r²SCAN": 1.15, "PBEsol": 1.13, "RPBE": 1.01}, {"member": "asymmetric 83° boundary (0 1 -3)/(-5 6 7)", "note": "In r²SCAN another form, within 0.01 J/m² of this one, resists 8% less.", "r²SCAN": 1.38, "PBEsol": 1.33, "RPBE": 1.21}, {"member": "asymmetric 90° boundary (0 0 -1)/(2 -1 0)", "r²SCAN": 1.41, "PBEsol": 1.42, "RPBE": 1.27}], "agreement": {"margin": 0.03, "all methods": {"on_each_member's_sign": {"agree": 8, "disagree": 0}, "on_each_pair's_order": {"agree": 20, "disagree": 0, "too_close_to_tell": 8}}, "PBEsol against r²SCAN": {"on_each_member's_sign": {"agree": 8, "disagree": 0}, "on_each_pair's_order": {"agree": 22, "disagree": 0, "too_close_to_tell": 6}, "mean_difference": -0.0487, "mean_absolute_difference_as_percent_of_the_mean_size": 3.8, "mean_absolute_difference_in_changes_between_members_as_percent_of_their_mean_size": 24.1}, "RPBE against r²SCAN": {"on_each_member's_sign": {"agree": 8, "disagree": 0}, "on_each_pair's_order": {"agree": 20, "disagree": 0, "too_close_to_tell": 8}, "mean_difference": -0.175, "mean_absolute_difference_as_percent_of_the_mean_size": 12.9, "mean_absolute_difference_in_changes_between_members_as_percent_of_their_mean_size": 20.8}}}]}